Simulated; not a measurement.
{"formula": "YMgGa", "space_group": "P-62m", "property": "vacancy", "of": {"defect": "Ga vacancy", "site": ["Ga", "1a", 0, 0, 0], "charge": 0}, "method": {"name": "r²SCAN supercell, relaxed in a fixed cell", "program": "dft", "known_error": "In 25 pure metals the vacancy's energy was 0.3 eV from the measured one on average and up to 1.1 eV off; no alloy or metallic compound was checked, and of magnetic compounds only two oxides, whose O vacancies were 0.3 and 0.9 eV too high."}, "notes": ["It is in a supercell of 54 atoms that repeats every 11.5 Å.", "Its cell was run without spin, so no moment was looked for.", "In the compound the chemical potential of Ga is at most its element's, and wherever it is lower, the vacancy costs less by as much.", "An element's sites are numbered in the order in which the structure lists them."], "values": {"formation_energy_with_its_atom_put_in_its_element_eV": 2.48, "the_same_with_no_atom_moved_eV": 2.56, "element_as": "α-Ga (space group Cmce)", "change_of_net_moment_muB": null}, "structure": {"cell": {"a": 7.269, "c": 4.425}, "sites": [["Y", "3f", 0.426, 0, 0], ["Mg", "3g", 0.757, 0, 0.5], ["Ga", "1a", 0, 0, 0], ["Ga", "2d", "1/3", "2/3", 0.5]], "relaxed_in": "r²SCAN", "starting_structure": "a measured one from the Crystallography Open Database"}, "ground_state": {"method": "r²SCAN", "program": "dft", "energy_above_hull_meV_per_atom": 0, "magnetic_order": "none"}, "notes_on_the_results": {"notes": ["Of the sites that DFT relaxed, the cheapest is Ga1.", "Relaxing moves the nearest atoms: 6 Mg by 0.05 Å inwards; 3 Y by 0.02 Å inwards.", "A learned potential (PET-OMat) gave DFT its first guesses, and found no other low minimum by pushing the atoms around this vacancy. Also relaxed: Ga2, 0.34 eV higher (its largest move is Ga's 0.07 Å). That comparison is only on the relaxation's coarser k-points."]}, "run_times": {"this_property": ["The learned potential PET-OMat, relaxations of a supercell with a vacancy (53 atoms, 2 defect positions): 37 s on 16 vCPUs (AMD EPYC).", "r²SCAN relaxation in a fixed cell, 3 runs (16 k-points, 4 steps): from 23 s (53 atoms) to 32 s (54 atoms) on 16 vCPUs (AMD EPYC), summing to 79 s.", "r²SCAN single point, 2 runs (9 atoms): 9 s (96 k-points) and 27 s (750 k-points) on 4 vCPUs (AMD EPYC).", "r²SCAN single point, 3 runs (53 atoms): from 16 s (16 k-points) to 54 s (5×5×5 k-mesh) on 16 vCPUs (AMD EPYC), summing to 87 s.", "Together these used 57 vCPU-minutes.", "Its runs, timed or not, include those on the perfect crystal, but not any shared ones behind its element's energy."]}}